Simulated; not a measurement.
{"what": "The least recoil energy that knocks Cl off a surface, as in sputtering and in the ion step of plasma atomic layer etching", "surface": "bare Ge(100), with buckled dimers (p(2×2)), then modified (added Cl: 16 in the cell, or 12.5 per nm²)", "kick": "It's given to the Cl atom, along the outward normal.", "series": "Other records change the material, its ending, the modifier, its coverage, the kicked atoms or the angle.", "method": "Born–Oppenheimer molecular dynamics in plane-wave PAW DFT, with r²SCAN in VASP, a cutoff of 400 eV and no dipole correction. It has a shifted 2×2 mesh, Gaussian smearing of 0.08 eV, whose free energy it follows, and the PAW files Cl, Ge and H.", "search": "The kicked atoms are given one common velocity, and the rest start still, at 0 K. Velocity Verlet moves them on VASP's forces, with no thermostat and a time step that keeps each move under about 0.1 Å. As bonds stretch, the electrons are solved again from spin-polarised starts, and a lower state is taken. A trial near the threshold then goes back to about where that state became the lower. The energy that it still gains is added to the outward motion of the kicked atoms and their ligands. A trial ends once the leading atom has turned back, or has come clear, with whatever it carries, by 2.5 Å more than the covalent radii's sum and at least 4 Å, or by 0.8 Å less once it's over the whole slab and pulled by under 0.2 eV/Å. One that does neither in 1.6 ps or 700 steps, or that nears the slab's next image, counts as not leaving. One that is clear counts as leaving if it has energy to spare. That is its kinetic energy along the normal, less the binding that remains and the numerical drift of the total energy, of which a hot molecule, or one with atoms that weren't kicked, is charged only its rise's share. The binding comes from the slab and the fragment calculated apart, each neutral and as it stands. Kicks are tried until one that takes it off and one that doesn't lie within 6%. That assumes that a stronger kick never does less, which can fail where the atom runs into others or can take them with it. Where that seemed likely, a weaker kick was tried too.", "limits": "This is one site and one direction, and counts only the first flight. What leaves is taken to be neutral, and the electrons stay in their lowest state that was found. Their total spin is free to change, which a real flight may be too quick for, and would then cost more. There are no vibrations, which would spread the threshold, and no spin–orbit coupling, which would lower it for a heavy open-shell atom. It isn't the ion energy at which sputtering begins, since an ion passes on only part of its energy, and that has to be turned outwards.", "check_against_measurements": "Three thresholds in r²SCAN were checked against electron-beam damage. A threshold's largest part is the energy to free an atom, which was checked by 24 elements' cohesive energies, without zero-point or spin–orbit terms. In r²SCAN those are a mean of 0.36 eV (6%) off, and the differences between elements 0.51 eV (25%), of which 94% have the right sign. The three thresholds meet the marks that were set beforehand, but those differences miss theirs, of 20%, so a comparison between elemental solids is rough. Its bonds to other elements weren't checked.", "slab": "Cl₁₆Ge₅₆H₁₆, over 128 Å². The slab was cut from the bulk crystal, with 7 atomic layers and an H-capped back. The lowest 2 layers and their H are held. Of the surface before its modification: The p(2×2) buckling stands in for the real face's closely related c(4×2). The modified layer is the lowest, in r²SCAN+rVV10 in our DFT code, of those that learned potentials proposed after 16,929 trial structures. A plasma leaves a layer that is less ordered, and often thicker. Its lattice is r²SCAN+rVV10's, from our DFT code. Its free atoms were relaxed in r²SCAN in VASP, to a largest force of 0.03 eV/Å.", "threshold_in_r²SCAN": {"eV": 4.55, "between_eV": [4.543, 4.793], "found": "where the spare energy vanishes, by interpolation", "the_Cl_leaves_just_above_it_as": "Cl", "ratio_to_the_frozen_removal_energy": 1.28}, "the_kicked_atoms": {"about": "In r²SCAN, before the kick. Bonds are judged by distance, up to 1.25 times the covalent radii's sum, but none is counted between a compound's cations, and only one for an H on a non-metal. Bader's charges scatter by about 0.1 e between like atoms, and divide a bond between the host's own atoms unreliably.", "kicked_mass_Da": 35.5, "depth_of_the_Cl_under_the_highest_atom_Å": 0.0, "bonds_to_the_rest_Å": {"Cl–Ge": [2.15]}, "Bader_charges_e": {"the_kicked_Cl": -0.48, "mean_of_the_atoms_that_hold_it": {"Ge": 0.97}}, "the_slab's_gap_on_these_k_points_eV": 1.5}, "frozen_removal_energy": {"about": "The energy to take the kicked atoms far away with every atom frozen, theirs and the slab's, as single points on the r²SCAN structure. The slab and the free atoms are each neutral, and each the lowest that a few starting spins led to. The other methods start from r²SCAN's electronic states, and only rVV10 has long-range dispersion. Nothing relaxes, so it's more than a desorption energy.", "eV": {"r²SCAN": 3.56, "r²SCAN+rVV10": 3.67, "PBEsol": 3.79, "RPBE": 3.24, "HSE06": 3.54}, "the_methods": "agree that it costs energy", "spread_eV": 0.54, "spread_%_of_r²SCAN's": 15.3, "moments_in_r²SCAN_μB": {"free Cl": 1, "the slab that is left": 1.0}}, "trials_in_r²SCAN": [{"kick_eV": 4.543, "outcome": "Cl comes clear, but would fall back", "after_fs": 140, "steps_calculated": 54, "highest_rise_Å": 3.34, "kinetic_energy_along_the_normal_eV": 0.22, "binding_that_remains_eV": 0.22, "spare_eV": -0.01, "gained_by_changes_of_spin_state_eV": 0.02, "drift_of_the_total_energy_%_of_the_kick": 0.2}, {"kick_eV": 4.793, "outcome": "Cl leaves", "after_fs": 104, "steps_calculated": 44, "highest_rise_Å": 3.15, "kinetic_energy_along_the_normal_eV": 0.67, "binding_that_remains_eV": 0.24, "spare_eV": 0.41, "gained_by_changes_of_spin_state_eV": 0.03, "drift_of_the_total_energy_%_of_the_kick": 0.4}, {"kick_eV": 5.278, "outcome": "Cl leaves", "after_fs": 85, "steps_calculated": 38, "highest_rise_Å": 3.09, "kinetic_energy_along_the_normal_eV": 1.31, "binding_that_remains_eV": 0.22, "spare_eV": 1.07, "gained_by_changes_of_spin_state_eV": 0.03, "drift_of_the_total_energy_%_of_the_kick": 0.4}], "the_slowest_flight_that_left": {"about": "In r²SCAN, after the kick of 4.793 eV. The rise, the kinetic energy and the pull are along the normal, for the centre of mass of the kicked atoms with any ligands that hung on them, less any that have broken away. Their moment is that within the PAW spheres, which hold only part of it.", "columns": ["fs", "rise_Å", "kinetic_energy_eV", "the_cell's_potential_energy_eV", "pull_back_eV_per_Å", "moment_μB"], "rows": [[10.25, 0.51, 4.13, 0.64, 2.05, 0.0], [22.34, 1.04, 2.98, 1.64, 2.12, 0.0], [36.59, 1.56, 1.98, 2.43, 1.73, 0.0], [53.71, 2.06, 1.27, 2.99, 1.04, 0.37], [73.73, 2.54, 0.89, 3.37, 0.58, 0.47], [100.05, 3.08, 0.69, 3.62, 0.21, 0.49]], "hardest_pull_eV_per_Å": 2.2, "at_a_rise_of_Å": 0.78, "as_Cl_comes_clear": {"angle_from_the_normal_deg": 33, "kinetic_energy_of_its_sideways_motion_eV": 0.28, "kinetic_energy_of_the_slab_eV": 0.23, "largest_move_of_an_atom_of_the_slab_Å": 0.62}}, "least_energy_of_a_particle_that_could_give_the_kick": {"about": "By the kinematics of one elastic head-on collision, from the r²SCAN threshold. They hold only for one direct hit from behind the atom, as by an electron that has crossed a thin foil, and aren't thresholds for a plasma's ions.", "an_ion_eV": {"He": 12.5, "Ne": 4.92, "Ar": 4.57, "Kr": 5.44, "Xe": 6.79}, "an_electron_keV": 68.9}, "tests_of_the_method": {"The frozen removal energy in r²SCAN on a Γ-centred 3×3 mesh": {"eV": 3.56, "difference_eV": 0.0, "difference_%": 0.0}}, "structure": {"about": "In Å, with atoms counted from 0.", "cell": [[11.313, 0.0, 0.0], [0.0, 11.313, 0.0], [0.0, 0.0, 27.2]], "symbols": ["Ge", "Ge", "Ge", "Ge", "Ge", "Ge", "Ge", "Ge", "Ge", "Ge", "Ge", "Ge", "Ge", "Ge", "Ge", "Ge", "H", "H", "H", "H", "H", "H", "H", "H", "H", "H", "H", "H", "H", "H", "H", "H", "Ge", "Ge", "Ge", "Ge", "Ge", "Ge", "Ge", "Ge", "Ge", "Ge", "Ge", "Ge", "Ge", "Ge", "Ge", "Ge", "Ge", "Ge", "Cl", "Cl", "Cl", "Cl", "Cl", "Cl", "Ge", "Ge", "Ge", "Ge", "Ge", "Ge", "Ge", "Ge", "Ge", "Ge", "Ge", "Ge", "Ge", "Ge", "Ge", "Ge", "Ge", "Ge", "Ge", "Cl", "Cl", "Cl", "Cl", "Cl", "Ge", "Ge", "Cl", "Cl", "Ge", "Cl", "Cl", "Cl"], "positions": [[8.485, 5.657, 2.938], [0.0, 8.485, 2.938], [8.485, 0.0, 2.938], [0.0, 2.828, 2.938], [2.828, 5.657, 2.938], [5.657, 8.485, 2.938], [2.828, 0.0, 2.938], [5.657, 2.828, 2.938], [9.899, 4.243, 4.352], [1.414, 7.071, 4.352], [9.899, 9.899, 4.352], [1.414, 1.414, 4.352], [4.243, 4.243, 4.352], [7.071, 7.071, 4.352], [4.243, 9.899, 4.352], [7.071, 1.414, 4.352], [7.63, 4.815, 2.007], [9.34, 6.498, 2.007], [0.842, 9.34, 2.007], [10.472, 7.63, 2.007], [7.648, 10.459, 2.0], [9.322, 0.855, 2.0], [10.459, 1.992, 2.0], [0.855, 3.665, 2.0], [1.992, 4.802, 2.0], [3.665, 6.511, 2.0], [4.802, 7.648, 2.0], [6.511, 9.322, 2.0], [1.974, 10.472, 2.007], [3.683, 0.842, 2.007], [4.815, 1.974, 2.007], [6.498, 3.683, 2.007], [0.007, 5.644, 5.814], [2.868, 8.448, 5.697], [11.309, 0.014, 5.769], [2.798, 2.85, 5.78], [1.409, 4.223, 7.307], [4.221, 7.1, 7.208], [1.473, 9.854, 7.046], [4.215, 1.438, 7.177], [2.806, 5.721, 8.697], [5.552, 8.526, 8.759], [2.768, -0.015, 8.521], [5.696, 2.871, 8.487], [4.787, 4.725, 9.778], [6.558, 6.532, 9.819], [4.087, 10.023, 10.144], [7.003, 1.526, 10.039], [11.251, 6.757, 13.753], [8.366, 2.897, 11.565], [9.358, 7.462, 14.486], [4.697, 3.743, 11.745], [9.844, 1.394, 12.196], [11.887, 5.255, 15.153], [7.491, 6.533, 11.793], [6.343, 4.755, 14.593], [-5.65, -0.012, 5.814], [-2.789, 2.792, 5.697], [5.652, -5.643, 5.769], [-2.859, -2.807, 5.78], [-4.248, -1.434, 7.307], [-1.436, 1.444, 7.208], [-4.184, 4.197, 7.046], [-1.441, -4.219, 7.177], [-2.851, 0.064, 8.697], [-0.105, 2.869, 8.759], [-2.888, -5.672, 8.521], [0.04, -2.786, 8.487], [-0.87, -0.932, 9.777], [0.901, 0.876, 9.819], [-1.57, 4.367, 10.144], [1.346, -4.13, 10.039], [1.601, -2.679, 13.821], [-0.006, -5.59, 11.472], [2.709, -2.76, 11.565], [-0.96, -1.913, 11.745], [4.188, -4.263, 12.196], [1.467, -7.154, 11.89], [1.834, 0.877, 11.793], [0.686, -0.901, 14.593], [7.259, 2.978, 13.821], [5.651, 0.067, 11.472], [8.761, 2.494, 15.284], [7.124, -1.498, 11.887], [5.595, 1.1, 13.753], [3.703, 1.804, 14.486], [3.102, -3.164, 15.284], [6.234, -0.402, 15.152]], "held_atoms": [0, 1, 2, 3, 4, 5, 6, 7, 8, 9, 10, 11, 12, 13, 14, 15, 16, 17, 18, 19, 20, 21, 22, 23, 24, 25, 26, 27, 28, 29, 30, 31], "kicked_atoms": [82], "direction_of_the_kick": [0, 0, 1], "moves_of_over_0.2_Å_by_the_end_of_the_trial_at_4.793_eV": {"Ge 80": [0.24, -0.08, 0.57], "Cl 82": [-0.93, 0.24, 3.15]}}, "run_times": ["r²SCAN relaxation in VASP (88 atoms): 1,956 s on 32 vCPUs (AMD EPYC).", "single point in VASP (r²SCAN), 7 runs (87 to 88 atoms): 88 to 1,700 s each on 32 vCPUs (AMD EPYC, Intel Xeon).", "single points of a free atom or molecule in VASP, in several spin states (r²SCAN) (1 atoms): 31 s on 16 vCPUs (AMD EPYC).", "a leg of a r²SCAN trajectory in VASP, 8 runs (88 atoms): 1,365 to 7,890 s each on 32 vCPUs (AMD EPYC, Intel Xeon).", "single points in VASP (r²SCAN, r²SCAN+rVV10, PBEsol, RPBE), 2 runs (87 to 88 atoms): 190 to 302 s each on 32 vCPUs (AMD EPYC).", "single points of a free atom or molecule in VASP, in several spin states (r²SCAN, r²SCAN+rVV10, PBEsol, RPBE) (1 atoms): 41 s on 16 vCPUs (AMD EPYC).", "r²SCAN single point in VASP, with Bader's charges by critic2 (88 atoms): 218 s on 32 vCPUs (AMD EPYC).", "single points in VASP (r²SCAN, HSE06), 2 runs (87 to 88 atoms): 1,399 to 4,098 s each on 32 vCPUs (AMD EPYC).", "single points of a free atom or molecule in VASP, in several spin states (r²SCAN, HSE06) (1 atoms): 42 s on 16 vCPUs (Intel Xeon)."]}